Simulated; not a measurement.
{"formula": "Fe10OF19", "space_group": "Amm2", "property": "relaxed structure and formation energy", "method": {"name": "r²SCAN+U (U = 2.5 eV on Fe)", "program": "dft", "known_error": "On oxides and halides with a U in our tests, it missed measured formation enthalpies by 0.03 eV per atom and volumes by 1% on average. Its competing phases and elements may have used any of our builds. Put on one zero, their energies agreed within 0.13 meV per atom in nine of ten, but about one magnetic run in fifty ended in another state."}, "notes": ["A learned potential took the relaxation's first steps, and DFT finished it. No distortion of lower symmetry was looked for, except any that an order of spins or orbitals brings, so the crystal may be unstable against one.", "The hull is built from a list of measured and predicted phases of these elements, in the same method. Most of those were relaxed by a learned potential and then loosely by DFT, which in a few left the potential's cell as it was.", "The energies of the metals with a U, and of O₂, F₂ and Cl₂, each have a shift that is fitted to measured formation enthalpies.", "In our tests on fluorides of Cr and Co, the method favoured the metal's higher valence by about 0.2 eV per metal atom, which bears on the energy above the hull.", "A label such as Fe1 counts that element's sites, in the structure's order.", "The formation energy is relative to Fe's fitted energy, O₂'s fitted energy and F₂'s fitted energy.", "In our tests on five chlorides and bromides, the gap in r²SCAN with a U was up to 1.5 eV too narrow. We have tested no fluoride, whose gap may be several eV too narrow.", "r²SCAN+U can choose the wrong magnetic order, or give one to a crystal that really has none."], "caution": "Some of these results are doubtful; see the notes after them.", "values": {"formation_energy_eV_per_atom": -2.485, "energy_above_hull_meV_per_atom": 10, "band_gap_eV": 0.47, "density_g_per_cm3": 4.29, "volume_Å3_per_atom": 12.08, "magnetic_order": "ferrimagnetic", "kind_of_order_is_decided_in_this_method": true, "net_moment_μB_per_formula_unit": 1.0, "dimensions_of_bonding": 3, "is_polar": true, "nearest_neighbours_Å": {"Fe–O": 1.92, "Fe–F": 1.97}, "neighbours": {"Fe1": "1 O at 1.95 Å and 5 F (1 at 2.02 and 4 at 2.13 Å) [FeOF₅ octahedron, angles 80 to 100°]", "Fe2, Fe3, Fe4, Fe5, Fe7, Fe8, Fe9 and Fe10": "6 F at 1.97 to 2.14 Å [FeF₆ octahedron, angles 79 to 101°]", "Fe6": "2 O at 1.92 Å and 4 F (2 at 1.99 and 2 at 2.22 Å) [FeO₂F₄ octahedron, uneven bonds, angles 75 to 116°]", "O": "3 Fe (2 at 1.92 and 1 at 1.95 Å)", "F1": "3 Fe (1 at 2.02 and 2 at 2.22 Å)", "F2, F3, F4, F5, F6, F7, F8, F9, F10, F11, F12, F13 and F14": "3 Fe at 1.97 to 2.14 Å"}, "shortest_distances_of_other_pairs_Å": {"Fe–Fe": 3.25}, "lowest_mixture_of_other_formulas": [{"formula": "FeF2", "space_group": "P4_2/mnm", "share_of_atoms": 0.9, "formation_energy_eV_per_atom": -2.537, "structure_is_from": "the Materials Project"}, {"formula": "Fe2O3", "space_group": "R-3c", "share_of_atoms": 0.056, "formation_energy_eV_per_atom": -1.703, "structure_is_from": "the Materials Project"}, {"formula": "FeF3", "space_group": "R-3c", "share_of_atoms": 0.044, "formation_energy_eV_per_atom": -2.638, "structure_is_from": "the Materials Project"}], "energy_above_that_mixture_meV_per_atom": 10}, "structure": {"cell": {"a": 3.253, "b": 6.693, "c": 33.291}, "sites": [["Fe", "2a", 0, 0, 0], ["Fe", "2a", 0, 0, 0.1952], ["Fe", "2a", 0, 0, 0.3966], ["Fe", "2a", 0, 0, 0.5975], ["Fe", "2a", 0, 0, 0.798], ["Fe", "2b", 0.5, 0, 0.0895], ["Fe", "2b", 0.5, 0, 0.2961], ["Fe", "2b", 0.5, 0, 0.4967], ["Fe", "2b", 0.5, 0, 0.6976], ["Fe", "2b", 0.5, 0, 0.8989], ["O", "2a", 0, 0, 0.0587], ["F", "2a", 0, 0, 0.1346], ["F", "2a", 0, 0, 0.2553], ["F", "2a", 0, 0, 0.3365], ["F", "2a", 0, 0, 0.4566], ["F", "2a", 0, 0, 0.5383], ["F", "2a", 0, 0, 0.6569], ["F", "2a", 0, 0, 0.7376], ["F", "2a", 0, 0, 0.8578], ["F", "2a", 0, 0, 0.9392], ["F", "4e", 0.5, 0.201, 0.1957], ["F", "4e", 0.5, 0.2013, 0.397], ["F", "4e", 0.5, 0.2014, 0.7967], ["F", "4e", 0.5, 0.204, 0.997], ["F", "4e", 0.5, 0.2068, 0.5988]], "relaxed_in": "r²SCAN+U (U = 2.5 eV on Fe)", "before_relaxation": {"source": "a calculated one from the Materials Project", "space_group": "Amm2", "cell": {"a": 3.287, "b": 6.823, "c": 33.962}, "sites": [["Fe", "2a", 0, 0, 0], ["Fe", "2a", 0, 0, 0.1973], ["Fe", "2a", 0, 0, 0.3979], ["Fe", "2a", 0, 0, 0.5982], ["Fe", "2a", 0, 0, 0.7985], ["Fe", "2b", 0.5, 0, 0.0912], ["Fe", "2b", 0.5, 0, 0.2979], ["Fe", "2b", 0.5, 0, 0.4977], ["Fe", "2b", 0.5, 0, 0.6985], ["Fe", "2b", 0.5, 0, 0.8992], ["O", "2a", 0, 0, 0.0607], ["F", "2a", 0, 0, 0.1362], ["F", "2a", 0, 0, 0.2576], ["F", "2a", 0, 0, 0.3377], ["F", "2a", 0, 0, 0.458], ["F", "2a", 0, 0, 0.5387], ["F", "2a", 0, 0, 0.6581], ["F", "2a", 0, 0, 0.7382], ["F", "2a", 0, 0, 0.8582], ["F", "2a", 0, 0, 0.9391], ["F", "4e", 0.5, 0.1998, 0.1978], ["F", "4e", 0.5, 0.1998, 0.3977], ["F", "4e", 0.5, 0.2, 0.7977], ["F", "4e", 0.5, 0.2009, 0.9978], ["F", "4e", 0.5, 0.2053, 0.5998]]}}, "notes_on_the_results": {"notes": ["Through its 0 to 2 O and 4 to 6 F, each Fe shares edges with 2 Fe, and corners with 8 Fe (Fe–O/F–Fe 122 to 133°).", "Occupations of the d shells' natural orbitals, out of 1 for each spin, with U = 2.5 eV on Fe: Fe1, majority 1.00 × 3, 0.99, 0.98 and minority 0.99, 0.12, 0.06, 0.04 × 2; Fe2, majority 1.00 × 4, 0.99 and minority 0.99, 0.10, 0.06, 0.03 × 2; Fe3, majority 1.00 × 4, 0.99 and minority 0.99, 0.10, 0.06, 0.03 × 2; Fe4, majority 1.00 × 3, 0.99 × 2 and minority 1.00, 0.10, 0.05, 0.03 × 2. Other sites are left out.", "The electrons with a U may settle in several states, and this is the lowest that a search found in this cell.", "Whether the band gap is direct is left open, since the calculated cell is nearly 5 copies of a smaller one, whose bands it folds together."]}, "run_times": {"relaxation_and_ground_state": ["The learned potential PET-OMat, first guess at the structure, which DFT may not use (30 atoms): 11 s on 4 vCPUs (Intel Xeon).", "r²SCAN+U single point, 5 runs (30 atoms): from 24 s (18 k-points, spin-polarised, light settings) to 73 s (35 k-points, spin-polarised) on 4 vCPUs (AMD EPYC), summing to 3.7 min.", "r²SCAN+U single point, 63 runs (spin-polarised): from 13 s (30 atoms, 50 k-points, light settings) to 1.7 min (60 atoms, 60 k-points) on 16 vCPUs, summing to 31 min.", "r²SCAN+U search for the lowest filling of the orbitals (30 atoms, 15 k-points, spin-polarised, light settings): 5.1 min on 16 vCPUs (AMD EPYC).", "r²SCAN+U search for the lowest filling of the orbitals (30 atoms, 15 k-points, spin-polarised, light settings): 77 s on 4 vCPUs (AMD EPYC).", "r²SCAN+U single point, with its SCF unconverged (30 atoms, 35 k-points, spin-polarised): 7.7 min on 4 vCPUs (AMD EPYC).", "r²SCAN+U single point (30 atoms, 35 k-points, spin-polarised): 4.1 min on 16 vCPUs (AMD EPYC).", "r²SCAN+U relaxation, 3 runs (spin-polarised): from 42 s (30 atoms, 50 k-points, 5 steps) to 85 s (60 atoms, 36 k-points, 5 steps) on 16 vCPUs (AMD EPYC), summing to 3.1 min.", "r²SCAN+U single point with band energies, 2 runs (30 atoms, 120 k-points, spin-polarised): 61 s (bands at 89 k-points) and 68 s (bands at 31 k-points) on 16 vCPUs (AMD EPYC).", "Together these used 13 vCPU-hours."]}}